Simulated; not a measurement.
{"formula": "Cu2ZnSiS4", "space_group": "Pmn2_1", "property": "barrier to an ion's migration", "of": {"ion": "Cu", "charge": 1, "mechanism": "interstitial", "path": "the easiest"}, "method": {"name": "HSE06 in a supercell, on paths from nudged elastic bands in the learned potential PET-MAD", "program": "The DFT code, with UPET 0.3.1 and ASE 3.30 for the paths", "known_error": "In our tests on 21 barriers of charged defects in insulators, nearly all of them vacancies, HSE06 missed the measured one by 0.16 eV on average and was too low in 17, where r²SCAN missed by 0.13 eV."}, "notes": ["The barrier is the least energy, above the lowest form of one isolated interstitial, at which the hops that were found join into an endless path. The energy to make the interstitial, its binding to other defects, and zero-point motion are left out.", "The supercell has 64 atoms and repeats every 11.5 Å, with the crystal's lattice held. The interstitial is made by adding Cu⁺, against a uniform background charge, so no polaron goes with it. The lattice is r²SCAN's, and HSE06's own could give another barrier. The potential has no notion of charge, so its own energies may be those of another charge.", "The potential's own values, the hops' lengths and the size corrections come from structures that the learned potential PET-MAD relaxed and DFT didn't. The potential was trained on r²SCAN, and has no notion of charge.", "Each energy has its own size correction, for the strain between the defect and its periodic copies, which the potential finds in a cell of 256 atoms.", "HSE06 samples the supercell's whole zone with one special k-point.", "Fixed settings of the search for hops, unless a run says otherwise: BFGS relaxes the defect's forms to 0.015 eV/Å or for 150 steps, whichever comes first. A band starts with 5 to 9 images between its ends, and has springs of 1 eV/Å² and the improved tangent. FIRE moves it to 0.3 eV/Å or for 25 steps, and then, with its top image climbing and looser limits for the others, to 0.04 eV/Å or for 80 steps. A band that passes a resting place is split there. A top image that hasn't settled is then moved on its own, by BFGS. A hop is given up if its ends relax to other places, if over 0.12 eV/Å is left on its top image, or if an atom jumps over 2.2 Å between images. In a larger cell BFGS relaxes each form and saddle to 0.01 eV/Å or for 110 steps, with a saddle kept from moving along its band. Any band still running 120 minutes into the search is stopped, and so is any relaxation at 180 minutes.", "Fixed settings of DFT's correction of a hop: it takes up to 10 quasi-Newton steps, which start from the potential's force constants and move no atom over 0.2 Å. They end once the next is predicted to change the energy by under 0.02 eV, or 0.06 after the last that is allowed, and that change is added. A saddle whose first forces reach 0.15 eV/Å (rms) is also tested by a step off it, if any step is left. HSE06 takes its own such steps after the semilocal functional's, from that one's geometry and force constants wherever it has settled the cell.", "The remaining notes are on the crystal's structure and ground state.", "r²SCAN puts Cu's and Ag's filled d levels too high, so such a compound's gap is typically 0.6 to 1.1 eV too narrow, and can close."], "caution": "Some of these results are doubtful; see the notes after them.", "values": {"barrier_eV": 0.15, "path_crosses_the_crystal": "in the ac plane", "hops_calculated_in_DFT": [{"between": "form D and form C", "length_Å": 1.52, "saddle_above_the_lowest_form_eV": 0.12}, {"between": "form B and form C", "length_Å": 1.07, "saddle_above_the_lowest_form_eV": 0.13}, {"between": "form D and form B", "atoms_move_by_Å": [1.68, 1.56], "saddle_above_the_lowest_form_eV": 0.15}, {"between": "form A and form C", "length_Å": 2.61, "saddle_above_the_lowest_form_eV": 0.15}, {"between": "form B and form C", "atoms_move_by_Å": [1.68, 1.62], "saddle_above_the_lowest_form_eV": 0.16}, {"between": "form A and form B", "atoms_move_by_Å": [2.27, 1.07], "saddle_above_the_lowest_form_eV": 0.24}], "energy_above_the_lowest_form_eV": {"form D": 0.0, "form A": 0.02, "form B": 0.05, "form C": 0.11}, "neighbours_of_the_ion_that_moves_farthest": {"at_the_limiting_saddle": "3 S at 2.19 to 2.31 Å, 2 more S at 3.13 to 3.16 Å and 1 Zn at 3.18 Å", "nearest_other_atom_there": "Cu at 2.44 Å", "nearest_S_there_had_they_not_moved": "2.01 to 2.23 Å", "nearest_S_when_it_is_on_its_lattice_site": "4 at 2.27 to 2.30 Å"}, "size_correction_in_the_barrier_eV": -0.02, "by_the_learned_potential_alone": {"barrier_eV": 0.16, "energies_along_the_limiting_hop_without_size_correction_eV": [0.09, 0.17, 0.15, 0.18, 0.14, 0.08, 0.01], "limiting_hop_bows_by_Å": 0.2}}, "structure": {"cell": {"a": 7.311, "b": 6.411, "c": 6.116}, "sites": [["Cu", "4b", 0.248, 0.1718, 0], ["Zn", "2a", 0, 0.3482, 0.4907], ["Si", "2a", 0, 0.6703, 0.9897], ["S", "2a", 0, 0.3554, 0.8739], ["S", "2a", 0, 0.6803, 0.3405], ["S", "4b", 0.2371, 0.8341, 0.8712]], "relaxed_in": "r²SCAN", "starting_structure": "a measured one from the Crystallography Open Database"}, "ground_state": {"method": "r²SCAN", "program": "dft", "energy_above_hull_meV_per_atom": 0, "magnetic_order": "none"}, "notes_on_the_results": {"notes": ["As the potential relaxes it, without DFT, the interstitial can rest in several forms. Form A is at (0.24, 0.49, 0.30), with 3 S at 2.22 to 2.29 Å and 2 Zn at 2.51 to 2.94 Å. Form B, which is 0.01 eV higher, is a pair of Cu atoms 2.41 Å apart, in place of one on a site of Cu. Form C, which is 0.05 eV higher, is at (0.19, 0.12, 0.71), with 3 S at 2.22 to 2.36 Å and 1 Zn at 2.60 Å. Form D, which is 0.08 eV higher, is at (0.00, 0.02, 0.73), with 3 S at 2.35 to 2.39 Å and 1 Zn at 2.70 Å.", "For comparison, r²SCAN by the DFT code puts the limiting saddle 0.14 eV above the same form of the interstitial, with the same correction for the cell's size, where HSE06 has 0.15. The semilocal functional's forces were already small for the interstitial and the saddle, which it left as the potential had relaxed them.", "On the interstitial as the potential had relaxed it, HSE06 found forces of 0.19 eV/Å (rms), and took 1 step, which moved atoms by up to 0.15 Å. On the saddle as the potential had relaxed it, HSE06 found forces of 0.19 eV/Å (rms), and took 1 step, which moved atoms by up to 0.11 Å.", "HSE06's barrier was sought only for the easiest path. In the semilocal functional, the easiest path takes 0.14 eV, and joining hops into one network in all three directions takes 0.27 eV, by a calculation that rests partly on structures which only the potential relaxed.", "In the supercell the potential has 0.17 eV for the saddle that limits its own easiest path, and on the same structures, with no atom moved, a second potential, PET-OMat, has 0.16 eV.", "The search follows a limited number of forms and hops, and can miss a lower path. Of 40 candidate hops, 21 were followed to a saddle, and 7 of those proved to be several hops in a row."]}, "run_times": {"this_property": ["HSE06 single point, 35 runs: from 32 s (16 atoms, 3×3×3 k-mesh) to 6.5 min (65 atoms, 1 k-point, charged cell) on 16 vCPUs, summing to 91 min.", "r²SCAN single point, 15 runs: from 14 s (16 atoms, 3×3×3 k-mesh) to 96 s (65 atoms, 1 k-point, charged cell) on 4 vCPUs (AMD EPYC), summing to 19 min.", "The learned potential PET-MAD, relaxations and nudged elastic bands for an interstitial's hops (65 atoms, at least 21 paths, minima and saddles relaxed again with 257 atoms): 25 min on 16 vCPUs (AMD EPYC).", "The learned potential PET-MAD, finite-difference Hessian to precondition DFT's steps, 10 runs (65 atoms): 42 to 52 s each on 4 vCPUs (Intel Xeon), summing to 8.1 min.", "Together these used 33 vCPU-hours."]}}